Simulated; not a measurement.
{"formula": "Ca2PaPuN4", "space_group": "P2/m", "property": "magnetic ground state among collinear orders", "method": {"name": "r²SCAN", "program": "dft", "known_error": "On compounds of Ce, Yb and the actinides in our tests, it told rightly whether a magnet has a net moment or is an antiferromagnet in 29 of 41, and gave moments to 30 of 43 that have no magnetic order."}, "notes": ["The moments are spins alone, and a site's is that within a sphere whose radius is about 0.4 of its atom's shortest bond.", "A label such as Ca2 counts that element's sites, in the structure's order.", "The values with spin–orbit coupling rest on a further run, with no atom moved and the spins started along c. All the others leave it out. A small change in an actinide's spin doesn't show that the coupling matters little.", "The polarisation is averaged over about 0.1 eV.", "Few compounds of Pa have been made, so a missing competing phase is likelier than usual.", "A partly filled 5f shell has several states in r²SCAN, and a calculation can end in one that is up to 0.1 eV per atom above the lowest, with another gap and another ranking of the magnetic orders. In our tests, r²SCAN's volumes for metals with moments on plutonium ran from 6% too small to 10% too large.", "The moments on plutonium are the spins alone, without the orbital moment, which opposes the spin and is usually as large or larger. The real moments on plutonium, and their order, may be quite different, and in many such metals they vanish. With five 5f electrons plutonium's real moment is about 1 μB at most, and with six it is zero, so a larger spin here doesn't mean a larger real moment.", "r²SCAN can give a metal moments that are too large, or that the real one lacks, and can choose the wrong order."], "caution": "Some of these results are doubtful; see the notes after them.", "values": {"magnetic_order": "ferromagnetic", "kind_of_order_is_decided_in_this_method": true, "net_moment_μB_per_formula_unit": 5.0, "magnetisation_T": 0.47, "site_moments_μB": {"Ca2": 0.03, "Pa": 0.11, "Pu": 4.23, "N1": -0.03, "N2": -0.09}, "spin_polarisation_at_fermi_level_percent": 91, "with_spin_orbit": {"sizes_of_spin_moments_μB": {"Pu": 4.01}, "net_spin_moment_μB_per_formula_unit": 4.81}, "without_it_on_the_same_k_points": {"sizes_of_spin_moments_μB": {"Pu": 4.23}, "net_spin_moment_μB_per_formula_unit": 4.98}, "list_of_orders": [{"order": "parallel spins", "energy_meV_per_magnetic_atom": 0}, {"order": "spins opposed in none of the Pu–Pu pairs at 3.55 Å, all at 6.05 Å and none at 6.12 Å", "energy_meV_per_magnetic_atom": 6.0}, {"order": "spins opposed in none of the Pu–Pu pairs at 3.55 Å, none at 6.05 Å and all at 6.12 Å", "energy_meV_per_magnetic_atom": 6.5}, {"order": "spins opposed in none of the Pu–Pu pairs at 3.55 Å, all at 6.05 Å and all at 6.12 Å", "energy_meV_per_magnetic_atom": 6.8}, {"order": "spins opposed in all of the Pu–Pu pairs at 3.55 Å, all at 6.05 Å and all at 6.12 Å", "energy_meV_per_magnetic_atom": 24}]}, "structure": {"cell": {"a": 6.05, "b": 3.554, "c": 6.115, "beta": 109.6}, "sites": [["Ca", "1a", 0, 0, 0], ["Ca", "1f", 0, 0.5, 0.5], ["Pa", "1e", 0.5, 0.5, 0], ["Pu", "1g", 0.5, 0, 0.5], ["N", "2m", 0.2801, 0, 0.7734], ["N", "2n", 0.2813, 0.5, 0.2452]], "relaxed_in": "r²SCAN", "starting_structure": "a calculated one from the Alexandria database"}, "ground_state": {"method": "r²SCAN", "program": "dft", "energy_above_hull_meV_per_atom": 36}, "notes_on_the_results": {"notes": ["By their coarse meshes of k-points, the list's energies can be several meV off.", "This is the lowest state found from ten collinear starts. The list's distances and energies, per Pu, are from rougher runs with fewer k-points, on the structure relaxed from parallel spins. With the full k-points, and relaxed only where that promised a gain, the best other state lies 4.6 meV per Pu higher. The list leaves out further states, from +14.1 up.", "The minority spin has a gap of 1.89 eV, with the Fermi level within 0.05 eV of its upper edge. DFT can miss strong correlation in the 5f bands of protactinium and plutonium, so the real states at the Fermi level may be quite different.", "The ground state's bands, in r²SCAN, touch or overlap only slightly, and that functional can close a real gap.", "Spin–orbit coupling takes the ground state's density of states at the Fermi level from 0.09 to 0.15 per eV per atom."]}}